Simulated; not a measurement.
{"what": "The passage of one Ni atom through monolayer 1H-WS₂ with a vacancy of one W and three of its S neighbours (cut from the upper face).", "series": ["Metals through monolayer 1H-WS₂ with a vacancy of one W and three of its S neighbours (cut from the upper face) (the metal changes)", "Ni through openings in monolayer 1H-WS₂ (the opening changes)"], "method": "Plane-wave PAW DFT in our DFT code, with a smooth cutoff about 480 eV, Gaussian smearing of 0.01 eV, a dipole correction and a search for lower electronic states at each minimum and top. Structures, and every value that names no other method, are from r²SCAN+rVV10 on Γ alone, at its own lattice constant. The values of HSE06+rVV10, rev-vdW-DF2, RPBE are single points at those structures, and not their own minima or saddles. HSE06's rVV10 has our DFT code's own fitted damping. RPBE has no dispersion. Each value under energies includes the change that r²SCAN+rVV10 gave on a Γ-centred 3×3 k-mesh. The periodic cell is neutral, with one guest, and the sheet free-standing, with no substrate, metal film or field. Energies are static, with no zero-point or thermal terms, and with collinear spin and no spin–orbit coupling.", "search": "The learned potential PET-MAD-S 1.6 proposed the structures: it dropped the atom on up to ten spots of each face (or of one, where they're alike) and put it at 16 random places in the sheet, all within 2.4 Å of the defect's middle. The minima and tops given here were then relaxed in r²SCAN+rVV10, with every atom free and the cell fixed, the tops by a climbing elastic band. The atom was also dropped into the widest channel in r²SCAN+rVV10 itself. The path is the lowest over all those hops, which may be joined through copies by symmetry. Hops that looked far lower than the highest weren't climbed. No path was tried on which the atom stays behind in place of one of the sheet's, so a lower route may exist.", "lab_check": "The barriers are unchecked, as we found no measured one for a metal's passage through a known opening. Against related measurements, mostly on supported sheets or bulk crystals, r²SCAN+rVV10 missed two of our marks. Taking a top under the free atom's energy plus 0.3 eV as passable, it gave 4 of 5 reported outcomes (3 of them inferred with DFT's help), but not the only one that was blocked, Au at bilayer silica. For K on graphene it gave a binding 46% (0.46 eV) stronger, and a height just over 7% lower, than those on graphite, against marks of 25% and 7%. It met our marks on 6 bond lengths in graphene's holes (1.2% off on average; 4 are EXAFS fits of N-doped carbon powders) and on adatoms' sites and magnetism (5 of 6 right, but not Co's site).", "known_errors": "The search can miss a lower path or minimum. A second one, with other random starts and twice the effort, moved 5 of 58 random cases' barriers by over 0.1 eV: one down by 0.4 eV (53%), and four up by 8 to 14%. Another learned potential led DFT to a barrier over 0.1 eV lower in 2 of 27 (by 4 to 5%), and to such a deeper minimum in 1 of 28 (by 7% of its binding). Cells about twice as large moved 10 barriers by 0.05 eV on average (1.5% of their mean, but 45% of the smallest), and their binding energies by up to 7%, though the cases that depend most on the k-mesh weren't among them. In 4 cases VASP, on the same structures, differed by up to 0.02 eV in the barrier (at most 8%) and up to 0.13 eV in the binding energy (29% of that one).", "definitions": "A minimum counts if the guest has pulled none of the sheet's atoms from its place and lies within 3.2 Å of the defect's axis, or else only where no other was found. A landing is the lowest such one that an atom dropped from that side relaxed into, which can lie within the sheet, or at which the proposed paths stopped at over 2.1 Å from the middle on that side, if the way from there has the same top. A barrier is the path's top over that landing, so it leaves out the energy to get away again afterwards. The binding energy is the free atom's and the empty sheet's, less that of the deepest minimum that counts, which needn't lie on the path. A height is over the sheet's middle plane, as that lies about the atom. The solid metal is fcc Ni.", "empty_sheet": {"cell": "W26S51", "unstrained_lattice_constant_A": 3.17, "faces_are_alike": false, "widest_straight_channel_radius_to_the_nuclei_A": 1.7, "cell_moment_muB": {"r²SCAN+rVV10": 0.0, "HSE06+rVV10": 0.0, "rev-vdW-DF2": 0.0, "RPBE": 0.0}, "highest_filled_and_lowest_empty_level_from_the_upper_vacuum_eV": {"r²SCAN+rVV10": [-5.67, -4.69], "HSE06+rVV10": [-5.92, -4.55]}, "about": "This is the lowest form that was found from starts near the plain cut. One whose atoms have hopped to other sites could be lower.", "largest_move_as_the_opening_relaxed_A": 2.45, "rebuilt": "Its lowest form that was found, which is used here, has moved one S from a height of -1.6 to 0.8 Å."}, "free_atom_moment_muB": {"r²SCAN+rVV10": 2.0, "HSE06+rVV10": 2.0, "rev-vdW-DF2": 2.0, "RPBE": 2.0}, "outcome": "In r²SCAN+rVV10 the cell's moment is 0 μB at the upper landing and 2 at the top, so the barrier assumes that the spin changes freely on the way. In r²SCAN+rVV10 the opening holds the atom 2.3 eV more tightly than the perfect sheet does, so getting away costs more than passing.", "energies": {"barrier_from_above_eV": {"r²SCAN+rVV10": 0.05, "HSE06+rVV10": 0.04, "rev-vdW-DF2": 0.1, "RPBE": 0.02}, "barrier_from_below_eV": {"r²SCAN+rVV10": 0.08, "HSE06+rVV10": 0.15, "rev-vdW-DF2": 0.04, "RPBE": 0.03}, "binding_energy_eV": {"r²SCAN+rVV10": 5.32, "HSE06+rVV10": 4.45, "rev-vdW-DF2": 5.36, "RPBE": 4.65}, "top_over_the_free_atom_eV": {"r²SCAN+rVV10": -5.25, "HSE06+rVV10": -4.31, "rev-vdW-DF2": -5.32, "RPBE": -4.62}, "deepest_minimum_over_the_solid_metal_eV": {"r²SCAN+rVV10": -0.48}, "top_over_the_solid_metal_eV": {"r²SCAN+rVV10": -0.4}, "deepest_minimum_over_an_adatom_on_the_perfect_sheet_eV": {"r²SCAN+rVV10": -2.33, "HSE06+rVV10": -2.37, "rev-vdW-DF2": -2.2, "RPBE": -2.28}, "top_over_an_adatom_on_the_perfect_sheet_eV": {"r²SCAN+rVV10": -2.25, "HSE06+rVV10": -2.23, "rev-vdW-DF2": -2.15, "RPBE": -2.24}}, "agreement": {"barrier_from_above": "The 4 functionals span 0.08 eV, and agree on the sign.", "binding_energy": "The 4 functionals span 0.91 eV (17% of r²SCAN+rVV10's value), and agree on the sign.", "top_over_the_free_atom": "The 4 functionals span 1.01 eV (19% of r²SCAN+rVV10's value), and agree on the sign."}, "landing_from_above": {"height_A": -0.03, "nearest_neighbours_A": {"S": [2.12, 2.16, 2.21], "W": [2.65, 2.8, 3.02]}, "guest_hirshfeld_moment_muB": 0.05, "guest_bader_charge_e": 0.28, "largest_move_of_a_sheet_atom_A": 0.52, "cell_moment_muB": {"r²SCAN+rVV10": 0.0, "HSE06+rVV10": 0.0, "rev-vdW-DF2": 0.0, "RPBE": 0.0}, "highest_filled_and_lowest_empty_level_from_the_upper_vacuum_eV": {"r²SCAN+rVV10": [-5.56, -5.13], "HSE06+rVV10": [-5.84, -5.03]}}, "landing_from_below": {"height_A": -0.41, "nearest_neighbours_A": {"S": [2.14, 2.15, 2.2], "W": [2.71, 2.81]}, "guest_hirshfeld_moment_muB": 0.26, "guest_bader_charge_e": 0.28, "largest_move_of_a_sheet_atom_A": 0.57, "cell_moment_muB": {"r²SCAN+rVV10": 2.0, "HSE06+rVV10": 2.0, "rev-vdW-DF2": 2.0, "RPBE": 2.0}, "highest_filled_and_lowest_empty_level_from_the_upper_vacuum_eV": {"r²SCAN+rVV10": [-5.61, -5.26], "HSE06+rVV10": [-5.87, -5.15]}}, "top_of_the_path": {"height_A": -0.18, "nearest_neighbours_A": {"S": [2.15, 2.17, 2.21], "W": [2.79, 2.85]}, "guest_hirshfeld_moment_muB": 0.3, "guest_bader_charge_e": 0.3, "largest_move_of_a_sheet_atom_A": 0.54, "cell_moment_muB": {"r²SCAN+rVV10": 2.0, "HSE06+rVV10": 2.0, "rev-vdW-DF2": 2.0, "RPBE": 2.0}, "highest_filled_and_lowest_empty_level_from_the_upper_vacuum_eV": {"r²SCAN+rVV10": [-5.6, -5.28], "HSE06+rVV10": [-5.89, -5.14]}, "energy_of_bending_the_sheet_alone_eV": 0.87}, "path": {"about": "From above to below, in r²SCAN+rVV10, without the finer mesh. Energies count from the landing from above, and the images' include the smearing's entropy.", "steps": [{"minimum_eV": 0.0, "height_A": -0.03, "nearest_neighbours_A": {"S": [2.12, 2.16, 2.21], "W": [2.65, 2.8, 3.02]}}, {"hop": "climbed", "top_eV": 0.06, "images_height_A": [-0.03, -0.11, -0.18, -0.29, -0.41], "images_eV": [0.0, 0.03, 0.06, 0.03, -0.01], "images_cell_moment_muB": [0.0, 0.0, 2.0, 2.0, 2.0]}, {"minimum_eV": -0.01, "height_A": -0.41, "nearest_neighbours_A": {"S": [2.14, 2.15, 2.2], "W": [2.71, 2.81]}}], "crosses_this_far_from_the_axis_A": 0.6}, "structures": {"about": "Cartesian positions in Å, from r²SCAN+rVV10, of the guest and of 24 of the sheet's atoms about its way.", "cell": [[14.265, 8.236, 0.0], [-14.265, 8.236, 0.0], [0.0, 0.0, 17.0]], "empty": ["W 3.17 0.02 -0.01", "S 4.71 -0.87 1.56", "S 4.72 -0.92 -1.58", "S -2.96 1.71 1.44", "S -3.17 1.83 -1.69", "S 1.16 -0.67 0.84", "W -1.57 2.78 -0.19", "S 0.06 1.61 -1.25", "S -1.55 4.51 1.47", "W 1.62 2.80 -0.10", "S 3.09 1.85 1.53", "S 3.17 1.78 -1.62", "W -1.62 -2.80 -0.10", "S -0.05 -3.60 1.53", "S 0.05 -3.64 -1.62", "W 1.57 -2.75 -0.01", "S 3.10 -3.64 1.56", "S 3.16 -3.63 -1.58", "S -3.17 -3.63 1.51", "S -3.15 -3.70 -1.64", "S -4.68 -0.91 1.47", "S -4.79 -0.91 -1.67", "W -3.19 -0.04 -0.19", "S -1.36 -0.86 -1.25"], "landing_from_above": ["Ni -0.55 -0.13 -0.05", "W 3.17 0.02 0.04", "S 4.72 -0.87 1.59", "S 4.71 -0.92 -1.54", "S -2.96 1.69 1.43", "S -3.17 1.82 -1.69", "S 1.21 -0.68 1.08", "W -1.52 2.73 -0.18", "S 0.09 1.54 -1.34", "S -1.53 4.47 1.48", "W 1.60 2.77 -0.07", "S 3.10 1.87 1.56", "S 3.18 1.76 -1.58", "W -1.63 -2.71 -0.17", "S -0.07 -3.55 1.49", "S 0.07 -3.60 -1.63", "W 1.58 -2.70 -0.01", "S 3.09 -3.63 1.57", "S 3.17 -3.60 -1.57", "S -3.14 -3.59 1.47", "S -3.17 -3.71 -1.67", "S -4.67 -0.92 1.45", "S -4.83 -0.92 -1.69", "W -3.19 -0.06 -0.22", "S -1.60 -0.95 -1.70"], "landing_from_below": ["Ni 0.04 -0.47 -0.32", "W 3.12 0.00 0.04", "S 4.71 -0.87 1.58", "S 4.68 -0.92 -1.55", "S -3.00 1.71 1.45", "S -3.17 1.84 -1.68", "S 1.33 -0.77 1.38", "W -1.57 2.72 -0.16", "S 0.09 1.52 -1.27", "S -1.55 4.49 1.48", "W 1.61 2.78 -0.06", "S 3.09 1.86 1.55", "S 3.16 1.75 -1.59", "W -1.62 -2.72 -0.15", "S -0.07 -3.58 1.50", "S 0.06 -3.62 -1.61", "W 1.58 -2.68 0.01", "S 3.11 -3.64 1.57", "S 3.14 -3.59 -1.56", "S -3.15 -3.60 1.47", "S -3.16 -3.70 -1.67", "S -4.65 -0.91 1.45", "S -4.77 -0.90 -1.68", "W -3.14 -0.03 -0.20", "S -1.53 -0.95 -1.69"], "top_of_the_path": ["Ni -0.29 -0.25 -0.16", "W 3.13 0.02 0.02", "S 4.70 -0.86 1.57", "S 4.69 -0.92 -1.56", "S -2.98 1.69 1.44", "S -3.15 1.81 -1.67", "S 1.26 -0.71 1.27", "W -1.53 2.72 -0.15", "S 0.09 1.56 -1.38", "S -1.53 4.48 1.49", "W 1.60 2.76 -0.08", "S 3.09 1.86 1.55", "S 3.16 1.76 -1.60", "W -1.64 -2.69 -0.16", "S -0.08 -3.55 1.50", "S 0.05 -3.60 -1.61", "W 1.57 -2.68 0.00", "S 3.10 -3.62 1.57", "S 3.15 -3.58 -1.56", "S -3.15 -3.59 1.47", "S -3.17 -3.70 -1.67", "S -4.65 -0.93 1.45", "S -4.79 -0.91 -1.68", "W -3.13 -0.08 -0.20", "S -1.57 -0.96 -1.74"]}, "run_times": ["relaxation with r²SCAN+rVV10 in our DFT code (3 atoms): 5 s on 8 vCPUs (AMD EPYC).", "starting structures, relaxed by the learned potential PET-MAD-S 1.6 (77 atoms): 60 s on 4 vCPUs (AMD EPYC).", "r²SCAN+rVV10 relaxations in our DFT code, with searches for lower electronic states, 30 runs (77 to 78 atoms): 67 to 3,099 s each on 16 vCPUs (AMD EPYC, Intel Xeon).", "a search for resting places and paths, by the learned potential PET-MAD-S 1.6 (78 atoms): 292 s on 8 vCPUs (AMD EPYC).", "r²SCAN+rVV10 climbing elastic band in our DFT code, with a search for lower electronic states at its top (78 atoms): 1,209 s on 16 vCPUs (AMD EPYC).", "single points in our DFT code, with searches for lower electronic states, by r²SCAN+rVV10, rev-vdW-DF2, RPBE, 5 runs (1 to 78 atoms): 107 to 1,917 s each on 16 vCPUs (AMD EPYC, Intel Xeon).", "HSE06+rVV10 single point in our DFT code, started from r²SCAN+rVV10's, with searches for lower electronic states, 5 runs (1 to 78 atoms): 30 to 58 s each on one H200.", "single points in our DFT code, with searches for lower electronic states, by r²SCAN+rVV10 (77 atoms): 294 s on 16 vCPUs (Intel Xeon).", "r²SCAN+rVV10 relaxation of the solid metal in our DFT code (1 atoms): 8 s on 8 vCPUs (AMD EPYC)."]}